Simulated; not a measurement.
{"formula": "ZrAuZn3", "space_group": "P2_1/m", "property": "electric field gradients and quadrupole couplings", "method": {"name": "r²SCAN", "program": "dft", "known_error": "These runs use's own PAW data, which differ from the ground state's."}, "notes": ["The gradients are for atoms at rest. Vzz is the tensor's principal value of largest size. A coupling is the size of eQVzz/h, for the isotope's tabulated quadrupole moment Q (Stone, IAEA, INDC(NDS)-0833, 2021). A site's number counts its element's sites in the structure's order.", "Spin–orbit coupling is left out, which can move the gradients at and beside Au. In our tests it moved some heavy elements' by next to nothing, and Bi's in Bi₂Se₃ by over half."], "caution": "Some of these results are doubtful; see the notes after them.", "values": {"sites": {"Zr": {"Vzz_1e21_V_per_m2": 2.65, "asymmetry": 0.23, "isotope": "91Zr", "quadrupole_coupling_size_MHz": 11.3, "highest_NQR_line_MHz": 3.35}, "Au": {"Vzz_1e21_V_per_m2": 7.32, "asymmetry": 0.16, "Vzz_axis": "at 65° to its shortest bond (to Zn)", "isotope": "197Au", "quadrupole_coupling_size_MHz": 96.8, "highest_NQR_line_MHz": 48.6}, "Zn1": {"Vzz_1e21_V_per_m2": 1.37, "asymmetry": 0.14, "isotope": "67Zn", "quadrupole_coupling_size_MHz": 4.05, "highest_NQR_line_MHz": 1.21}, "Zn2": {"Vzz_1e21_V_per_m2": -1.58, "asymmetry": 0.15, "isotope": "67Zn", "quadrupole_coupling_size_MHz": 4.67, "highest_NQR_line_MHz": 1.39}, "Zn3": {"Vzz_1e21_V_per_m2": 3.17, "asymmetry": 0.06, "isotope": "67Zn", "quadrupole_coupling_size_MHz": 9.34, "highest_NQR_line_MHz": 2.8}}}, "structure": {"cell": {"a": 7.005, "b": 4.147, "c": 5.887, "beta": 108.65}, "sites": [["Zr", "2e", 0.2017, 0.25, 0.1758], ["Au", "2e", 0.4472, 0.25, 0.8105], ["Zn", "2e", 0.0188, 0.25, 0.6419], ["Zn", "2e", 0.6318, 0.25, 0.4862], ["Zn", "2e", 0.7993, 0.25, 0.16]], "relaxed_in": "r²SCAN", "starting_structure": "a calculated one from the Alexandria database"}, "ground_state": {"method": "r²SCAN", "program": "dft", "energy_above_hull_meV_per_atom": 36, "magnetic_order": "none"}, "notes_on_the_results": {"notes": ["By Löwdin's projections in the DFT code, Au's d orbitals hold 9.70 electrons, and dxy + dx²−y² − (dxz + dyz)/2 − dz² is −0.02, with z along the axis of Vzz. These counts move charge from anions to cations, so they compare only between sites with like neighbours, and to about 0.03 electron. A positive imbalance makes Vzz more positive, but uneven p orbitals, which aren't counted, often outweigh it.", "The gradient at Au is less sure than the known error says. Those of linear gold(I) were 11 to 38% too small, and those of square-planar gold(III) up to 1.9 mm/s off, most of all where the measured one is near zero.", "At Zr, Zn1, Zn2 and Zn3, a coarser mesh of k-points may change the gradient by up to a quarter, or by 0.04 × 10²¹ V/m² where it is small.", "The remaining notes are on the crystal's structure and ground state.", "The crystal's relaxation moved far from the starting structure."]}, "run_times": {"this_property": ["r²SCAN single point with electric field gradients (10 atoms, 2,400 k-points): 46 s on 16 vCPUs (Intel Xeon).", "r²SCAN single point with electric field gradients on a coarser k-mesh as a check (10 atoms, 1,120 k-points): 2.5 min on 4 vCPUs (Intel Xeon).", "r²SCAN single point (10 atoms, 504 k-points): 18 s on 16 vCPUs (AMD EPYC).", "Together these used 27 vCPU-minutes."]}}